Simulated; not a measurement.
{"formula": "W2FeB2", "space_group": "Immm", "property": "magnetic moments under pressure", "method": {"name": "r²SCAN, from cells of slightly less and more volume with the shape and atoms relaxed, at 0 K", "program": "dft", "known_error": "In our tests of r²SCAN on three strongly magnetic metals, the net moment's fall with pressure was within 12% of the measured one in two of them, but three times too small in YFe₂, and in 29 crystals whose d ln m/d ln V was 1 or more, another meta-GGA found no magnetic order in half, and typically differed by a factor of two in the rest."}, "notes": ["The values leave out spin–orbit coupling.", "The remaining notes are on the crystal's structure and ground state.", "A real form can lie above another if it is made at high pressure or temperature. DFT can also misrank two forms, as r²SCAN puts rutile above anatase, and hcp Co above bcc.", "r²SCAN puts the magnetic metals Cr, Fe and Co too low in energy beside many of their compounds, so one that has been made can seem unstable, most of all where that element is among its competing phases.", "r²SCAN can give a metal moments that are too large, or that the real one lacks, and can choose the wrong order."], "caution": "The crystal's structure or ground state is in some doubt; see the notes after the results.", "structure": {"cell": {"a": 3.12, "b": 4.64, "c": 7.143}, "sites": [["W", "4i", 0, 0, 0.2967], ["Fe", "2b", 0, 0.5, 0.5], ["B", "4g", 0, 0.3027, 0]], "relaxed_in": "r²SCAN", "starting_structure": "a calculated one from the Materials Project"}, "values": {"log_moment_slope_with_log_volume": 3.73, "hydrostatic_bulk_modulus_GPa": 315}, "ground_state": {"method": "r²SCAN", "program": "dft", "energy_above_hull_meV_per_atom": 16, "magnetic_order": "antiferromagnetic", "kind_of_order_is_decided_in_this_method": false}, "notes_on_the_results": {"notes": ["With 2% less and more volume (steps of 0.02 in ln V), and the shape and atoms relaxed, in the same magnetic order, the pressure changes by +6.60 and −6.02 GPa, which is a bulk modulus of 315 GPa. Each 1% of volume changes a by 0.37%, b by 0.35% and c by 0.28%.", "The integral of the spin density's size, which is 0.42 μB per atom, changes by −7.62% when squeezed and by +7.30% when stretched, so d ln m/d ln V is 3.73.", "The remaining notes are on the crystal's structure and ground state.", "The crystal lies 16 meV per atom above another structure of this formula, one from the Materials Project in space group P4/mbm.", "The magnetic order is undecided, since the lowest states are too close to rank with confidence.", "In its magnetic order, a distortion strains the crystal by up to 0.3%, which is averaged out in the structure that is given."]}, "run_times": {"this_property": ["r²SCAN relaxation in a fixed cell, 7 runs (10 atoms, 960 k-points, spin-polarised): from 23 s (2 steps) to 39 s (4 steps) on 16 vCPUs (AMD EPYC), summing to 3.8 min."]}}